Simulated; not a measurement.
{"formula": "MnPt6Al5", "space_group": "C2/m", "property": "electric field gradients and quadrupole couplings", "method": {"name": "r²SCAN", "program": "dft", "known_error": "These runs use the DFT code's usual PAW data, as the ground state did."}, "notes": ["The gradients are for atoms at rest. Vzz is the tensor's principal value of largest size. A coupling is the size of eQVzz/h, for the isotope's tabulated quadrupole moment Q (Stone, IAEA, INDC(NDS)-0833, 2021). A site's number counts its element's sites in the structure's order.", "Spin–orbit coupling is left out, which can move the gradients at and beside Pt. In our tests it moved some heavy elements' by next to nothing, and Bi's in Bi₂Se₃ by over half.", "The gradients are those of the magnetic state, whose order, uneven filling of the orbitals or slight distortion can give a site a gradient or an asymmetry that the structure's symmetry forbids. Where it makes a site's atoms differ, the largest is given. An NQR line leaves out the hyperfine field of that order, which would split it.", "The remaining notes are on the crystal's structure and ground state.", "r²SCAN can give a metal moments that are too large, or that the real one lacks, and can choose the wrong order."], "caution": "Some of these results are doubtful; see the notes after them.", "structure": {"cell": {"a": 12.816, "b": 6.72, "c": 4.172, "beta": 104.61}, "sites": [["Mn", "2a", 0, 0, 0], ["Pt", "4h", 0, 0.2706, 0.5], ["Pt", "8j", 0.1691, 0.2664, 0.1727], ["Al", "2b", 0, 0.5, 0], ["Al", "4i", 0.1575, 0, 0.656], ["Al", "4i", 0.3263, 0, 0.3226]], "relaxed_in": "r²SCAN", "starting_structure": "a calculated one from the Alexandria database"}, "values": {"sites": {"Mn": {"Vzz_1e21_V_per_m2": -1.74, "asymmetry": 0.24, "isotope": "55Mn", "quadrupole_coupling_size_MHz": 13.9, "highest_NQR_line_MHz": 4.12}, "Pt1": {"Vzz_1e21_V_per_m2": -7.93, "asymmetry": 0.53, "Vzz_axis": "at 47° to its shortest bond (to Al)"}, "Pt2": {"Vzz_1e21_V_per_m2": -8.56, "asymmetry": 0.36, "Vzz_axis": "towards a neighbouring Pt"}, "Al1": {"Vzz_1e21_V_per_m2": 0.69, "asymmetry": 0.06, "isotope": "27Al", "quadrupole_coupling_size_MHz": 2.45, "highest_NQR_line_MHz": 0.735}, "Al2": {"Vzz_1e21_V_per_m2": 0.74, "asymmetry": 0.73, "isotope": "27Al", "quadrupole_coupling_size_MHz": 2.62, "highest_NQR_line_MHz": 0.725}, "Al3": {"Vzz_1e21_V_per_m2": 0.61, "asymmetry": 0.9, "isotope": "27Al", "quadrupole_coupling_size_MHz": 2.17, "highest_NQR_line_MHz": 0.583}}}, "ground_state": {"method": "r²SCAN", "program": "dft", "energy_above_hull_meV_per_atom": 82, "magnetic_order": "antiferromagnetic"}, "notes_on_the_results": {"notes": ["By Löwdin's projections in the DFT code, Pt1's d orbitals hold 9.07 electrons, and dxy + dx²−y² − (dxz + dyz)/2 − dz² is +0.06, with z along the axis of Vzz; Pt2's d orbitals hold 9.07 electrons, and dxy + dx²−y² − (dxz + dyz)/2 − dz² is +0.08, with z along the axis of Vzz. These counts move charge from anions to cations, so they compare only between sites with like neighbours, and to about 0.03 electron. A positive imbalance makes Vzz more positive, but uneven p orbitals, which aren't counted, often outweigh it.", "The gradient at Pt1 and Pt2 is what is left of large parts that cancel.", "At Mn, Al1, Al2 and Al3, a coarser mesh of k-points may change the gradient by up to a quarter, or by 0.04 × 10²¹ V/m² where it is small.", "We haven't compared a gradient at Pt1 and Pt2 with measurement, so the known error doesn't cover it.", "Where the asymmetry is near 1, Vzz's sign and axis say little."]}, "run_times": {"this_property": ["r²SCAN single point with electric field gradients (24 atoms, 576 k-points, spin-polarised): 2.3 min on 16 vCPUs (Intel Xeon).", "r²SCAN single point with electric field gradients on a coarser k-mesh as a check (24 atoms, 288 k-points, spin-polarised): 2.4 min on 16 vCPUs (Intel Xeon).", "r²SCAN single point (24 atoms, 288 k-points, spin-polarised): 74 s on 16 vCPUs (AMD EPYC).", "Together these used 95 vCPU-minutes."]}}